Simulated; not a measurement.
{"formula": "CaCuSi3", "space_group": "I4mm", "property": "orbital make-up of the electronic states", "method": {"name": "r²SCAN, with Löwdin's projections of the states", "program": "our DFT code", "known_error": "In our tests on 61 crystals, our DFT code and VASP agreed within 0.05 eV on a centre and 1 point on a share nine times in ten, but another choice of orbitals often changes a share by 10 to 60% of itself, and typically moves a centre by 0.1 eV, or by 0.3 for an early metal's d and 0.7 for a metal's p."}, "notes": ["Our DFT code projects the states on free atoms' orbitals, made orthogonal by Löwdin's method, and our own script averages over energy, so counts and shares are approximate.", "A shell's centre is the mean energy of the middle 80% of its filled states, over all its element's atoms, and its marks are the means around their 10% and 90% points. Its count includes its share of the bonds, so a formally empty shell has one too.", "Energies are from the Fermi level, and states are counted down to −12 eV, or −17 for Si 3p. A shell may have gaps between its marks, so its centre is a mean and needn't be a level. Weight in a distant band can pull a mark far out, and the centre too.", "Densities of states are of both spins, and are converged to about 5%, except beside narrow peaks and in dips. Those at the Fermi level are averaged over about 0.1 eV, so beside a steep edge they take in its tail.", "The rest of the states lies in shells that aren't named, such as most elements' outer s, or in no orbital, as between the atoms. Most metals' empty p shells aren't projected on, so their neighbours' counts and shares take in part of that weight.", "The empty d shell of Ca is projected on for the shares, and not for the counts.", "The d shell of Ca is wide enough to take in part of the neighbours' states, so its weight at the Fermi level can be too high."], "structure": {"cell": {"a": 4.162, "c": 9.708}, "sites": [["Ca", "2a", 0, 0, 0], ["Cu", "2a", 0, 0, 0.3685], ["Si", "2a", 0, 0, 0.6095], ["Si", "4b", 0, 0.5, 0.2479]], "relaxed_in": "r²SCAN", "starting_structure": "a calculated one from the Open Quantum Materials Database"}, "values": {"filled_shells": {"Cu 3d": {"electrons_per_atom": 9.7, "centre_eV": -4.39, "lower_mark_eV": -5.3, "upper_mark_eV": -3.2}, "Si 3p": {"electrons_per_atom": 3.1, "centre_eV": -4.22, "lower_mark_eV": -9.1, "upper_mark_eV": -1.1}}, "states_at_the_fermi_level_per_eV_per_atom": 0.18, "mean_states_per_eV_per_atom_in_ranges_from_the_fermi_level": {"−1.5 to 0 eV": 0.28, "−0.3 to 0 eV": 0.21, "0 to 0.3 eV": 0.16, "0 to 1.5 eV": 0.33}, "shares_at_the_fermi_level_percent": {"Si 3p": 56, "Ca 3d": 12, "Cu 3d": 5, "the rest": 27}, "states_at_the_fermi_level_per_eV_per_atom_of_its_element": {"Ca 3d": 0.1, "Cu 3d": 0.045, "Si 3p": 0.17}}, "ground_state": {"method": "r²SCAN", "program": "our DFT code", "energy_above_hull_meV_per_atom": 100, "magnetic_order": "none"}, "notes_on_the_results": {"notes": ["Within 1.5 eV of the Fermi level the density of states, per eV and atom and averaged over about 0.1 eV, is highest (0.64) at +1.25 eV. Within 1.5 eV of the Fermi level it is lowest (0.16) at +0.20 eV."]}, "run_times": {"this_property": ["Our DFT code, r²SCAN single point with density of states, 2 runs (5 atoms, 9×9×9 k-mesh, 17×17×17 k-mesh for the density of states): 40 s each on 4 vCPUs (AMD EPYC).", "Of these, the runs added for the analysis of the shells (methods run: r²SCAN) used 2.7 vCPU-minutes.", "Of these, the runs added for the analysis of the Fermi level (methods run: r²SCAN) used 2.7 vCPU-minutes.", "A calculation may also rest on runs that weren't added for it."]}}